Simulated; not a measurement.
{"formula": "CaSe", "space_group": "Fm-3m", "property": "relaxed structure and ground state", "method": {"name": "PBE", "program": "VASP 6.6.1", "in_general": "The crystal is relaxed with density functional theory in VASP, a plane-wave PAW code, using PBE, a GGA functional, with spin. DFT starts from a learned potential's guess (PET-MAD or PET-OMat) where that lies near the starting structure, and from the starting structure too where the guess goes far. A few collinear magnetic orders are tried wherever a moment survives, and the relaxation keeps the starting symmetry unless such an order lowers it. All this is at 0 K, for perfectly ordered crystals, without zero-point energy, spin–orbit coupling, a Hubbard U or long-range dispersion forces. VASP gives the energies, forces and stresses, and our own optimiser moves the atoms and the cell, with the stress corrected for the finite cutoff."}, "values": {"volume_Å3_per_atom": 26.44, "density_g_per_cm3": 3.74, "formation_energy_eV_per_atom": -2.032, "band_gap_eV": 2.08, "least_direct_gap_eV": 3.0, "magnetic_order": "none"}, "structure": {"cell": {"a": 5.958}, "sites": [["Ca", "4a", 0, 0, 0], ["Se", "4b", 0.5, 0.5, 0.5]], "relaxed_in": "PBE", "starting_structure": "a measured one from the Crystallography Open Database", "before_relaxation": {"space_group": "Fm-3m", "cell": {"a": 5.91}, "sites": [["Ca", "4a", 0, 0, 0], ["Se", "4b", 0.5, 0.5, 0.5]]}}, "measured": ["Measured at an unlisted temperature: a = 5.910 Å (Wyckoff, Crystal Structures, volume 1, 1963; COD 9008607). That cell is probably in the old kX units, and so may be 0.2% too short. The relaxed volume is 2.5% larger."], "notes_on_the_results": {"notes": ["Relaxed CaSe: space group Fm-3m, 2 atoms in the primitive cell, 26.44 Å³ per atom, 3.74 g/cm³", "Neighbours: Ca has 6 Se at 2.98 Å [CaSe₆ octahedron]. Se has 6 Ca at 2.98 Å.", "Formation energy: −2.032 eV per atom, from fcc Ca (space group Fm-3m) and trigonal Se (space group P3_121).", "Magnetism: no moments survive from a start with parallel spins.", "Band gap (PBE): 2.08 eV, indirect, from Γ to X. The least direct gap is 3.00 eV, at X."]}, "run_times": {"this_calculation": ["The learned potential PET-MAD, first guess at the structure, which DFT may not use (2 atoms): 12 s on 4 vCPUs (Intel Xeon).", "VASP, PBE single point, 2 runs (2 atoms): 7 s (7×7×7 k-mesh) and 20 s (5×5×5 k-mesh, spin-polarised, light settings) on 16 vCPUs (AMD EPYC).", "The learned potential PET-OMat, finite-difference Hessian to precondition DFT's relaxation (2 atoms): 8 s on 4 vCPUs (AMD EPYC).", "VASP, PBE relaxation (2 atoms, 5×5×5 k-mesh, 2 steps): 10 s on 16 vCPUs (AMD EPYC).", "VASP, PBE single point with band energies (2 atoms, 6×6×6 k-mesh, bands at 52 k-points): 12 s on 16 vCPUs (AMD EPYC).", "Together these used 14 vCPU-minutes."]}}